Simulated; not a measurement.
{"material": "amorphous SiO₂/largely crystalline HfO₂ with an oxide layer of 75% Ba and 25% Sr", "family": "dipole layers between amorphous silica and largely crystalline hafnia", "design": {"dopant": "Sr", "codopant": "Ba", "share": 75}, "added_cations_1e14_per_cm2": {"Ba": 5.44, "Sr": 1.81}, "method": "Learned potentials made this structure. NEP89 quenched the two films, and PET-MAD relaxed them, and then, with every mass set to 25 u, melted the middle of the stack at 5000 K, held it at 3200 K for 4.5 ps, cooled it to 1400 K in 9 ps and then to 100 K, and relaxed it. r²SCAN at 500 eV (PAW, Γ point, dipole correction) then relaxed it for up to 12 steps, towards 0.12 eV/Å. Atoms tagged 0 stayed where the potentials put them, and those tagged 2 moved as one body. The undoped stacks' and crystalline oxides' values were calculated beforehand in the DFT code, with the same PAW files. A threshold shift is the vacuum step of a blank, which is the same stack with a layer of HfO₂, less this stack's.", "check_against_measurements": "This method missed its check: for six elements, differences between mean shifts were 0.32 V off, where 0.25 was allowed and predicting no change gives 0.44. That supports a large change's direction, and not its size. The other quantities are unchecked. No measured shift was compared for Ba. Measured with Sr alone, in other stacks: the most negative of five caps of unknown dose (Kirsch et al., Applied Physics Letters, 2008), whose shifts were 0.25 to 0.6 V in size (Sivasubramani et al., VLSI Symposium 2007).", "limits": "There is no silicon channel, gate metal or fixed charge, and the layer was put at the interface by hand. The potentials have no explicit long-range electrostatics. PET-MAD's energies favour large dipoles more than r²SCAN's do, so it probably exaggerates differences between layers. The slab's free faces can set its gap. The melt's height is fixed by an assumed volume for each oxide, which the added thickness mostly repeats.", "note": "This is one small glass. Its step scatters from glass to glass by 0.6 to 1.2 V, depending on the layer, so only the mean of many is a prediction. A state's shares are as the DFT code divides it among the atoms, and another division would give other shares.", "zero_of_the_shifts": "The blank only adds HfO₂ to HfO₂, which should shift nothing, yet its vacuum step lies 0.26 ± 0.05 V from that of the stack with no layer, for an unknown cause. So the zero of these shifts is unsure by about that much, and those from the blank were mostly more negative than the measured ones.", "threshold_shift_of_all_cells_V": {"mean": -1.369, "standard_error": 0.078, "cells": 128, "mean_from_the_stack_with_no_layer": -1.104}, "r2SCAN": {"vacuum_step_hafnia_less_silica_eV": -1.518, "slab_gap_eV": 4.454, "highest_filled_state_shares": {"Si": 0.02, "O": 0.92, "Hf": 0.01, "Ba": 0.04, "Sr": 0.0}, "lowest_empty_state_shares": {"Si": 0.0, "O": 0.4, "Hf": 0.6, "Ba": 0.0, "Sr": 0.0}, "threshold_shift_V": -0.108, "largest_force_left_eV_per_angstrom": 0.651, "dopants": {"Ba": {"effective_coordination_number": 5.67, "oxygen_bond_angstrom": 2.729, "share_of_its_oxygens_on_Si": 0.52, "share_of_its_oxygens_on_Hf": 0.59}, "Sr": {"effective_coordination_number": 5.75, "oxygen_bond_angstrom": 2.452, "share_of_its_oxygens_on_Si": 0.5, "share_of_its_oxygens_on_Hf": 0.58}}, "Si_O_Si_bridges": 42, "oxygens_on_one_Si": 12, "O_O_bonds": 0}, "structure_from_the_learned_potentials": {"cell_angstrom": [10.5, 10.5, 30.0], "elements": "Si Si O O Si O O Si O Si Si Si O O O O Si Si O O O O Si O O O O O Si O Si O O O O O Si O Si O Si O O O O O O O O O Si O Si Si Si Si O Si O O O O O Si Si O O O O O O Si O O O O O O Hf O O O O O Hf O O Hf O Hf O O Hf O O O Hf Hf O Hf Hf O O Hf O O O O Hf Hf O Hf Hf Hf O O O O Hf O O O O O O O Hf O Hf Hf O O Hf O O O O Hf Hf Hf O Hf O O Ba O Ba Sr O Ba O O O O Ba Ba O Ba O Sr", "tags": "1001111011100101110100101010010110101001110001111110100011100001001110101122122121122222211111211212222112122221212111122211111121222121212111221111111111111111", "positions_angstrom": [[5.577, 4.681, 14.207], [10.06, 7.42, 6.572], [2.42, 7.739, 7.711], [6.261, 5.652, 10.396], [10.334, 9.977, 16.755], [0.71, 3.488, 9.733], [4.11, 4.981, 14.931], [6.4, 3.985, 7.119], [6.156, 10.321, 11.173], [2.744, 1.5, 12.258], [8.36, 2.28, 11.662], [7.18, 6.887, 6.266], [9.618, 8.591, 7.624], [4.096, 4.295, 10.298], [2.889, 2.609, 8.635], [3.624, 8.077, 10.015], [0.743, 3.6, 11.332], [7.505, 4.671, 9.937], [6.654, 5.325, 6.176], [0.595, 5.15, 11.793], [2.307, 5.9, 5.915], [6.117, 7.909, 5.535], [4.964, 5.234, 11.294], [0.992, 3.598, 7.109], [4.112, 6.495, 11.911], [8.722, 7.001, 5.706], [9.914, 7.516, 11.233], [6.251, 1.048, 8.683], [8.091, 9.01, 7.989], [7.418, 3.41, 10.957], [3.432, 8.661, 8.561], [0.708, 9.399, 10.1], [4.364, 1.361, 12.136], [0.709, 1.144, 8.556], [9.037, 6.046, 13.181], [4.889, 4.062, 7.688], [9.661, 5.984, 11.706], [2.571, 5.163, 8.389], [4.986, 8.916, 6.16], [1.865, 7.952, 12.056], [1.575, 0.136, 9.531], [10.305, 9.584, 12.728], [0.806, 8.001, 5.668], [0.138, 6.085, 7.333], [6.625, 2.439, 6.538], [5.841, 10.23, 13.846], [8.324, 1.159, 10.478], [5.407, 4.435, 12.617], [9.928, 2.793, 11.852], [8.873, 5.397, 10.391], [3.422, 7.928, 11.587], [2.778, 10.134, 8.554], [0.452, 8.719, 11.563], [1.266, 2.675, 8.444], [3.678, 4.028, 8.755], [6.469, 0.862, 7.058], [6.333, 3.478, 14.957], [5.135, 10.447, 12.436], [8.023, 1.703, 13.093], [7.447, 4.266, 8.318], [7.717, 10.283, 7.002], [4.834, 8.659, 7.767], [3.55, 8.438, 5.474], [7.066, 0.314, 9.935], [1.484, 5.181, 7.163], [7.299, 7.582, 7.752], [2.041, 3.007, 12.133], [7.769, 9.424, 9.487], [9.07, 10.36, 15.819], [5.354, 0.035, 6.133], [2.117, 0.805, 10.909], [2.321, 7.546, 6.096], [2.398, 9.949, 18.743], [4.912, 4.372, 20.765], [3.528, 4.407, 24.475], [5.973, 7.901, 24.523], [7.607, 0.92, 20.841], [6.293, 6.149, 22.711], [7.41, 0.901, 22.991], [0.029, 5.544, 19.534], [3.572, 6.146, 22.514], [2.731, 5.65, 18.587], [2.743, 7.859, 20.745], [8.827, 9.649, 22.514], [7.411, 4.4, 22.997], [8.781, 7.901, 24.472], [3.527, 0.902, 24.466], [2.162, 7.898, 22.992], [5.968, 0.896, 24.516], [1.157, 4.328, 18.496], [4.816, 0.935, 20.507], [2.404, 2.59, 18.672], [8.974, 9.689, 20.3], [5.072, 2.82, 18.894], [8.775, 0.903, 24.467], [7.578, 9.794, 18.822], [5.051, 6.472, 16.265], [10.075, 6.149, 24.1], [10.093, 8.031, 20.347], [2.162, 4.4, 22.997], [4.826, 9.647, 24.094], [6.292, 2.651, 22.708], [1.047, 9.65, 22.713], [6.289, 4.484, 19.279], [10.139, 9.921, 18.416], [5.972, 4.396, 24.526], [10.329, 2.793, 18.983], [8.82, 2.654, 22.514], [4.824, 6.148, 24.102], [2.158, 0.901, 22.995], [3.571, 2.657, 22.516], [8.992, 6.34, 20.422], [7.413, 7.899, 22.996], [3.676, 2.688, 20.386], [1.043, 6.148, 22.705], [10.147, 0.833, 20.534], [6.312, 6.12, 14.635], [7.569, 7.956, 20.813], [8.852, 2.506, 20.35], [8.779, 4.407, 24.472], [3.575, 9.647, 22.51], [1.042, 2.65, 22.705], [2.304, 0.986, 20.824], [5.079, 9.291, 19.192], [6.384, 7.775, 16.902], [0.587, 4.794, 16.679], [1.04, 0.995, 19.003], [7.822, 6.151, 18.776], [10.074, 9.648, 24.102], [3.584, 5.968, 20.39], [0.723, 7.897, 24.522], [0.718, 0.901, 24.524], [4.824, 2.649, 24.101], [5.308, 6.498, 19.508], [0.722, 4.397, 24.522], [7.879, 4.4, 20.805], [3.531, 7.9, 24.465], [3.557, 9.778, 20.359], [10.073, 2.65, 24.099], [6.564, 7.98, 18.874], [2.336, 4.317, 20.861], [6.168, 0.91, 18.972], [6.298, 9.648, 22.703], [8.821, 6.151, 22.514], [1.585, 6.358, 14.772], [3.396, 7.491, 16.147], [4.074, 2.97, 16.608], [1.241, 7.751, 18.549], [0.912, 0.767, 16.785], [3.349, 9.955, 16.034], [2.4, 0.907, 13.701], [7.521, 2.643, 18.832], [0.576, 8.605, 16.297], [5.755, 4.925, 17.358], [7.98, 8.46, 13.378], [10.493, 1.301, 14.126], [5.486, 0.826, 17.118], [8.314, 5.095, 16.253], [4.129, 9.15, 12.34], [7.046, 1.171, 15.255]]}, "structure_after_r2SCAN": {"cell_angstrom": [10.5, 10.5, 30.0], "elements": "Si Si O O Si O O Si O Si Si Si O O O O Si Si O O O O Si O O O O O Si O Si O O O O O Si O Si O Si O O O O O O O O O Si O Si Si Si Si O Si O O O O O Si Si O O O O O O Si O O O O O O Hf O O O O O Hf O O Hf O Hf O O Hf O O O Hf Hf O Hf Hf O O Hf O O O O Hf Hf O Hf Hf Hf O O O O Hf O O O O O O O Hf O Hf Hf O O Hf O O O O Hf Hf Hf O Hf O O Ba O Ba Sr O Ba O O O O Ba Ba O Ba O Sr", "tags": "1001111011100101110100101010010110101001110001111110100011100001001110101122122121122222211111211212222112122221212111122211111121222121212111221111111111111111", "positions_angstrom": [[5.257, 4.681, 14.122], [10.06, 7.42, 6.572], [2.42, 7.739, 7.711], [6.181, 5.703, 10.322], [9.54, 10.076, 16.546], [0.674, 3.495, 9.704], [3.696, 5.042, 14.518], [6.4, 3.985, 7.119], [5.71, 10.182, 10.855], [2.6, 1.494, 12.311], [8.109, 2.388, 11.735], [7.18, 6.887, 6.266], [9.618, 8.591, 7.624], [4.071, 4.256, 10.296], [2.889, 2.609, 8.635], [3.565, 8.055, 10.011], [0.591, 3.576, 11.299], [7.409, 4.699, 9.894], [6.654, 5.325, 6.176], [0.449, 5.124, 11.768], [2.307, 5.9, 5.915], [6.117, 7.909, 5.535], [4.921, 5.24, 11.253], [0.992, 3.598, 7.109], [4.039, 6.462, 11.881], [8.722, 7.001, 5.706], [9.813, 7.496, 11.065], [6.251, 1.048, 8.683], [8.091, 9.01, 7.989], [7.238, 3.413, 10.849], [3.432, 8.661, 8.561], [0.663, 9.396, 10.056], [4.219, 1.278, 12.233], [0.709, 1.144, 8.556], [8.938, 6.085, 13.081], [4.889, 4.062, 7.688], [9.541, 6.003, 11.606], [2.571, 5.163, 8.389], [4.986, 8.916, 6.16], [1.717, 7.823, 11.954], [1.559, 0.125, 9.527], [10.239, 9.475, 12.696], [0.806, 8.001, 5.668], [0.138, 6.085, 7.333], [6.625, 2.439, 6.538], [5.917, 10.074, 13.495], [7.967, 1.044, 10.833], [5.409, 4.418, 12.544], [9.738, 2.77, 11.728], [8.798, 5.361, 10.319], [3.284, 7.854, 11.564], [2.778, 10.134, 8.554], [0.351, 8.66, 11.48], [1.266, 2.675, 8.444], [3.678, 4.028, 8.755], [6.469, 0.862, 7.058], [5.752, 3.469, 15.041], [4.959, 10.311, 12.27], [7.801, 2.157, 13.261], [7.447, 4.266, 8.318], [7.717, 10.283, 7.002], [4.834, 8.659, 7.767], [3.55, 8.438, 5.474], [6.894, 0.234, 9.958], [1.484, 5.181, 7.163], [7.299, 7.582, 7.752], [1.871, 2.987, 12.128], [7.764, 9.457, 9.481], [8.355, 10.365, 15.502], [5.354, 0.035, 6.133], [2.041, 0.784, 10.938], [2.321, 7.546, 6.096], [1.414, 10.112, 18.518], [3.881, 4.58, 20.498], [2.5, 4.619, 24.19], [4.945, 8.114, 24.238], [6.6, 1.153, 20.54], [5.265, 6.362, 22.426], [6.382, 1.114, 22.706], [-1.123, 5.732, 18.987], [2.544, 6.358, 22.23], [1.704, 5.979, 18.377], [1.729, 8.078, 20.504], [7.798, 9.861, 22.229], [6.382, 4.613, 22.712], [7.752, 8.114, 24.187], [2.499, 1.114, 24.181], [1.133, 8.111, 22.708], [4.94, 1.109, 24.231], [0.305, 4.508, 18.315], [3.825, 1.138, 20.248], [1.483, 2.755, 18.415], [7.994, 9.873, 20.035], [4.141, 3.006, 18.64], [7.746, 1.116, 24.182], [6.616, 9.995, 18.554], [4.394, 6.612, 15.842], [9.046, 6.361, 23.815], [9.089, 8.195, 20.133], [1.133, 4.613, 22.712], [3.798, 9.86, 23.81], [5.264, 2.864, 22.424], [0.018, 9.862, 22.428], [5.252, 4.734, 19.02], [9.201, 10.07, 18.171], [4.944, 4.609, 24.242], [9.38, 3.002, 18.727], [7.792, 2.867, 22.23], [3.796, 6.36, 23.818], [1.13, 1.114, 22.71], [2.543, 2.87, 22.231], [7.956, 6.52, 20.111], [6.385, 8.111, 22.712], [2.715, 2.876, 20.113], [0.014, 6.361, 22.421], [9.14, 1.032, 20.252], [6.022, 6.076, 14.63], [6.578, 8.158, 20.523], [7.866, 2.713, 20.064], [7.75, 4.619, 24.188], [2.546, 9.859, 22.225], [0.013, 2.862, 22.42], [1.306, 1.188, 20.556], [4.084, 9.526, 18.913], [5.327, 8.151, 16.634], [-0.052, 4.666, 16.414], [0.08, 1.195, 18.752], [6.765, 6.362, 18.481], [9.045, 9.861, 23.817], [2.598, 6.21, 20.137], [-0.305, 8.11, 24.238], [-0.311, 1.114, 24.239], [3.795, 2.862, 23.817], [4.334, 6.748, 19.35], [-0.307, 4.61, 24.238], [6.871, 4.612, 20.523], [2.502, 8.113, 24.18], [2.573, 9.982, 20.105], [9.044, 2.862, 23.815], [5.558, 8.203, 18.587], [1.299, 4.525, 20.548], [5.206, 1.123, 18.719], [5.269, 9.86, 22.418], [7.792, 6.364, 22.229], [0.951, 6.175, 14.444], [2.689, 7.479, 15.604], [3.219, 3.085, 16.221], [0.206, 7.917, 18.391], [0.059, 0.902, 16.587], [2.615, 9.887, 16.027], [2.2, 1.027, 13.792], [6.609, 2.896, 18.494], [-0.2, 8.708, 16.118], [4.617, 5.187, 17.172], [7.896, 8.374, 13.733], [10.148, 1.204, 13.929], [4.624, 0.996, 16.85], [7.741, 4.659, 16.451], [3.874, 9.104, 12.365], [6.385, 1.182, 15.071]]}, "run_times": ["melt and quench of 2 cells with the learned potential PET-MAD, 64 runs (160 atoms): 3,698 to 8,943 s each on 4 vCPUs (AMD EPYC, Intel Xeon).", "r²SCAN relaxation, 128 runs (160 atoms): 133 to 767 s each on 16 vCPUs (AMD EPYC, Intel Xeon).", "HSE06 single point, 4 runs (160 atoms): 456 to 1,087 s each on 16 vCPUs (AMD EPYC, Intel Xeon)."]}